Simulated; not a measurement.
{"formula": "V2O(PO4)", "space_group": "I4_1/amd", "property": "shifts of the vibrations at Γ with pressure", "method": {"name": "harmonic modes at Γ, from force constants by displacements in r²SCAN+U, in cells with 2% less and more volume, with the shape and atoms relaxed, in the same magnetic order", "program": "The DFT code, with our own scripts for the modes and their slopes", "known_error": "In our only test on a metal, Sb, the slope was nearly twice the measured one, while in 14 insulators without moments, half of 62 measured slopes, all under 10 cm⁻¹ per GPa, were met within 0.4."}, "notes": ["A Grüneisen parameter is −d ln ν/d ln V, and a slope is that times the frequency over the bulk modulus, both at zero pressure and 0 K.", "A line whose frequency is imaginary or zero is given no shift.", "In our tests, two codes' Grüneisen parameters differed by up to 0.15 for lines above 170 cm⁻¹, and mostly by up to 0.4 for those from 90 to 150, and none under 90 was compared. For a line near 90 cm⁻¹ that pressure softens fast, they were −5.9 and −4.4.", "A negative frequency is an imaginary one.", "The k-points can move a metal's low modes far: in our tests a denser mesh raised one by half in one metal, and made a large imaginary one real in another.", "The remaining notes are on the crystal's structure and ground state.", "r²SCAN+U can choose the wrong magnetic order, or give one to a crystal that really has none."], "caution": "Some of these results are doubtful; see the notes after them.", "structure": {"origin_choice": 2, "cell": {"a": 5.402, "c": 12.374}, "sites": [["V", "8c", 0, 0, 0], ["P", "4b", 0, 0.25, 0.375], ["O", "4a", 0, 0.75, 0.125], ["O", "16h", 0, 0.0118, 0.3076]], "relaxed_in": "r²SCAN+U (U = 1 eV on V)", "starting_structure": "a calculated one from the Materials Project"}, "values": {"highest_mode_slope_cm-1_per_GPa": null, "highest_mode_gruneisen_parameter": null, "least_gruneisen_parameter_of_modes_from_50_cm-1": null, "modes": [{"frequency_cm-1": -139, "symmetry": "A2u", "allowed_in": "infrared", "gruneisen_parameter": null, "slope_cm-1_per_GPa": null, "kinetic_energy_and_motion": "V 77%, O 18%"}, {"frequency_cm-1": 97, "symmetry": "Eg", "allowed_in": "Raman", "gruneisen_parameter": null, "slope_cm-1_per_GPa": null, "kinetic_energy_and_motion": "O 99%; turns PO₄ groups"}, {"frequency_cm-1": 140, "symmetry": "Eu", "allowed_in": "infrared", "gruneisen_parameter": null, "slope_cm-1_per_GPa": null, "kinetic_energy_and_motion": "O 68%, V 30%; turns PO₄ groups"}, {"frequency_cm-1": 200, "symmetry": "B1g", "allowed_in": "Raman", "gruneisen_parameter": null, "slope_cm-1_per_GPa": null, "kinetic_energy_and_motion": "O 74%, P 26%; shifts PO₄ groups"}, {"frequency_cm-1": 202, "symmetry": "Eu", "allowed_in": "infrared", "gruneisen_parameter": null, "slope_cm-1_per_GPa": null, "kinetic_energy_and_motion": "V 91%"}, {"frequency_cm-1": 216, "symmetry": "B1u", "allowed_in": "neither Raman nor infrared", "gruneisen_parameter": null, "slope_cm-1_per_GPa": null, "kinetic_energy_and_motion": "V 76%, O 24%"}, {"frequency_cm-1": 231, "symmetry": "B2u", "allowed_in": "neither Raman nor infrared", "gruneisen_parameter": null, "slope_cm-1_per_GPa": null, "kinetic_energy_and_motion": "V 96%"}, {"frequency_cm-1": 245, "symmetry": "Eg", "allowed_in": "Raman", "gruneisen_parameter": null, "slope_cm-1_per_GPa": null, "kinetic_energy_and_motion": "O 82%, P 18%"}, {"frequency_cm-1": 264, "symmetry": "A1u", "allowed_in": "neither Raman nor infrared", "gruneisen_parameter": null, "slope_cm-1_per_GPa": null, "kinetic_energy_and_motion": "V 96%"}, {"frequency_cm-1": 279, "symmetry": "Eu", "allowed_in": "infrared", "gruneisen_parameter": null, "slope_cm-1_per_GPa": null, "kinetic_energy_and_motion": "V 62%, O 35%"}, {"frequency_cm-1": 298, "symmetry": "A2u", "allowed_in": "infrared", "gruneisen_parameter": null, "slope_cm-1_per_GPa": null, "kinetic_energy_and_motion": "O 50%, V 45%"}, {"frequency_cm-1": 317, "symmetry": "A2g", "allowed_in": "neither Raman nor infrared", "gruneisen_parameter": null, "slope_cm-1_per_GPa": null, "kinetic_energy_and_motion": "O 100%; turns PO₄ groups"}, {"frequency_cm-1": 329, "symmetry": "B2u", "allowed_in": "neither Raman nor infrared", "gruneisen_parameter": null, "slope_cm-1_per_GPa": null, "kinetic_energy_and_motion": "O 59%, V 41%; bends PO₄ groups"}, {"frequency_cm-1": 338, "symmetry": "Eg", "allowed_in": "Raman", "gruneisen_parameter": null, "slope_cm-1_per_GPa": null, "kinetic_energy_and_motion": "O 85%"}, {"frequency_cm-1": 338, "symmetry": "A1g", "allowed_in": "Raman", "gruneisen_parameter": null, "slope_cm-1_per_GPa": null, "kinetic_energy_and_motion": "O 100%; bends PO₄ groups"}, {"frequency_cm-1": 363, "symmetry": "Eu", "allowed_in": "infrared", "gruneisen_parameter": null, "slope_cm-1_per_GPa": null, "kinetic_energy_and_motion": "O 66%, V 23%; stretches V–O"}, {"frequency_cm-1": 373, "symmetry": "B1u", "allowed_in": "neither Raman nor infrared", "gruneisen_parameter": null, "slope_cm-1_per_GPa": null, "kinetic_energy_and_motion": "O 76%, V 24%; turns PO₄ groups"}, {"frequency_cm-1": 406, "symmetry": "B2u", "allowed_in": "neither Raman nor infrared", "gruneisen_parameter": null, "slope_cm-1_per_GPa": null, "kinetic_energy_and_motion": "V 61%, O 39%"}, {"frequency_cm-1": 420, "symmetry": "Eu", "allowed_in": "infrared", "gruneisen_parameter": null, "slope_cm-1_per_GPa": null, "kinetic_energy_and_motion": "O 62%, V 37%; stretches V–O"}, {"frequency_cm-1": 509, "symmetry": "B2g", "allowed_in": "Raman", "gruneisen_parameter": null, "slope_cm-1_per_GPa": null, "kinetic_energy_and_motion": "O 100%; bends PO₄ groups"}, {"frequency_cm-1": 526, "symmetry": "A2u", "allowed_in": "infrared", "gruneisen_parameter": null, "slope_cm-1_per_GPa": null, "kinetic_energy_and_motion": "O 61%, P 30%; bends PO₄ groups"}, {"frequency_cm-1": 536, "symmetry": "A1u", "allowed_in": "neither Raman nor infrared", "gruneisen_parameter": null, "slope_cm-1_per_GPa": null, "kinetic_energy_and_motion": "O 96%; bends PO₄ groups"}, {"frequency_cm-1": 549, "symmetry": "B1g", "allowed_in": "Raman", "gruneisen_parameter": null, "slope_cm-1_per_GPa": null, "kinetic_energy_and_motion": "O 64%, P 36%; bends PO₄ groups"}, {"frequency_cm-1": 555, "symmetry": "A2u", "allowed_in": "infrared", "gruneisen_parameter": null, "slope_cm-1_per_GPa": null, "kinetic_energy_and_motion": "O 68%, V 20%; stretches V–O"}, {"frequency_cm-1": 558, "symmetry": "B1g", "allowed_in": "Raman", "gruneisen_parameter": null, "slope_cm-1_per_GPa": null, "kinetic_energy_and_motion": "O 97%; stretches V–O"}, {"frequency_cm-1": 609, "symmetry": "Eg", "allowed_in": "Raman", "gruneisen_parameter": null, "slope_cm-1_per_GPa": null, "kinetic_energy_and_motion": "O 72%, P 28%; bends PO₄ groups"}, {"frequency_cm-1": 626, "symmetry": "Eu", "allowed_in": "infrared", "gruneisen_parameter": null, "slope_cm-1_per_GPa": null, "kinetic_energy_and_motion": "O 63%, P 28%; bends PO₄ groups"}, {"frequency_cm-1": 1016, "symmetry": "A2u", "allowed_in": "infrared", "gruneisen_parameter": null, "slope_cm-1_per_GPa": null, "kinetic_energy_and_motion": "O 65%, P 35%; stretches P–O antisymmetrically"}, {"frequency_cm-1": 1030, "symmetry": "B2u", "allowed_in": "neither Raman nor infrared", "gruneisen_parameter": null, "slope_cm-1_per_GPa": null, "kinetic_energy_and_motion": "O 99%; stretches P–O symmetrically"}, {"frequency_cm-1": 1037, "symmetry": "A1g", "allowed_in": "Raman", "gruneisen_parameter": null, "slope_cm-1_per_GPa": null, "kinetic_energy_and_motion": "O 100%; stretches P–O symmetrically"}, {"frequency_cm-1": 1045, "symmetry": "B1g", "allowed_in": "Raman", "gruneisen_parameter": null, "slope_cm-1_per_GPa": null, "kinetic_energy_and_motion": "O 64%, P 36%; stretches P–O antisymmetrically"}, {"frequency_cm-1": 1051, "symmetry": "Eu", "allowed_in": "infrared", "gruneisen_parameter": null, "slope_cm-1_per_GPa": null, "kinetic_energy_and_motion": "O 60%, P 40%; stretches P–O antisymmetrically"}, {"frequency_cm-1": 1059, "symmetry": "Eg", "allowed_in": "Raman", "gruneisen_parameter": null, "slope_cm-1_per_GPa": null, "kinetic_energy_and_motion": "O 62%, P 38%; stretches P–O antisymmetrically"}], "bulk_modulus_GPa": 173, "percent_change_of_axes_for_1_percent_of_volume": {"a": 0.24, "c": 0.51}}, "ground_state": {"method": "r²SCAN+U", "program": "dft", "energy_above_hull_meV_per_atom": 0, "magnetic_order": "ferromagnetic"}, "notes_on_the_results": {"notes": ["In frozen waves, with the same functional and other k-points, the mode nearest to the one at 139i cm⁻¹ lies at 50i, so that frequency is doubtful.", "In frozen waves, with the same functional and other k-points, the mode nearest to the one at 231 cm⁻¹ lies at 216, so that frequency is doubtful.", "If it's really a metal, free electrons largely hide the infrared lines.", "An imaginary frequency means that in r²SCAN+U the crystal would distort along that vibration. Moving the atoms along the vibration at 139i cm⁻¹ would lower the space group to I4_1md.", "No shift counts as a value, since the structure is unstable as calculated.", "Its harmonic spectrum, by frozen waves, has a mode of 51i cm⁻¹ at Γ, so the crystal may distort at 0 K, and all of this is for the undistorted structure. r²SCAN can invent an imaginary mode in a magnetic metal: in our test it gave a stable ferromagnet (hcp Co) a large one, in two programs.", "The remaining notes are on the crystal's structure and ground state.", "The crystal comes out as a metal with its U, which suits insulators: a U favours moments, and an order of charges or orbitals that would open a gap can be missed."]}, "run_times": {"this_property": ["r²SCAN+U relaxation in a fixed cell, 5 runs (16 atoms, 512 k-points, spin-polarised): from 12 s (1 step) to 24 s (3 steps) on 16 vCPUs (AMD EPYC), summing to 96 s.", "r²SCAN+U finite-difference Γ-point phonons with their ground state, 3 runs (16 atoms, 512 k-points, spin-polarised): 7.9 to 11 min each on 16 vCPUs (AMD EPYC), summing to 28 min.", "Together these used 8.0 vCPU-hours."]}}